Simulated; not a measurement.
{"formula": "ScCoP", "space_group": "Pnma", "property": "orbital make-up of the electronic states", "method": {"name": "r²SCAN, with Löwdin's projections of the states", "program": "our DFT code", "known_error": "In our tests on 61 crystals, our DFT code and VASP agreed within 0.05 eV on a centre and 1 point on a share nine times in ten, but another choice of orbitals often changes a share by 10 to 60% of itself, and typically moves a centre by 0.1 eV, or by 0.3 for an early metal's d and 0.7 for a metal's p."}, "notes": ["Our DFT code projects the states on free atoms' orbitals, made orthogonal by Löwdin's method, and our own script averages over energy, so counts and shares are approximate.", "A shell's centre is the mean energy of the middle 80% of its filled states, over all its element's atoms, and its marks are the means around their 10% and 90% points. Its count includes its share of the bonds, so a formally empty shell has one too.", "Energies are from the Fermi level, and states are counted down to −12 eV, or −17 for Sc 3d and P 3p. A shell may have gaps between its marks, so its centre is a mean and needn't be a level. Weight in a distant band can pull a mark far out, and the centre too.", "Densities of states are of both spins, and are converged to about 5%, except beside narrow peaks and in dips. Those at the Fermi level are averaged over about 0.1 eV, so beside a steep edge they take in its tail.", "The rest of the states lies in shells that aren't named, such as most elements' outer s, or in no orbital, as between the atoms. Most metals' empty p shells aren't projected on, so their neighbours' counts and shares take in part of that weight.", "The d shell of Sc is wide enough to take in part of the neighbours' states, so its weight in the filled states and at the Fermi level can be too high.", "The remaining notes are on the crystal's structure and ground state.", "r²SCAN can give a metal moments that are too large, or that the real one lacks, and can choose the wrong order."], "caution": "The crystal's structure or ground state is in some doubt; see the notes after the results.", "values": {"filled_shells": {"Sc 3d": {"electrons_per_atom": 2.0, "centre_eV": -2.7, "lower_mark_eV": -7.8, "upper_mark_eV": -0.6}, "Co 3d": {"electrons_per_atom": 8.0, "centre_eV": -2.12, "lower_mark_eV": -4.5, "upper_mark_eV": -0.8}, "P 3p": {"electrons_per_atom": 3.9, "centre_eV": -4.65, "lower_mark_eV": -6.4, "upper_mark_eV": -2.0}}, "states_at_the_fermi_level_per_eV_per_atom": 0.3, "mean_states_per_eV_per_atom_in_ranges_from_the_fermi_level": {"−1.5 to 0 eV": 0.81, "−0.3 to 0 eV": 0.22, "0 to 0.3 eV": 0.4, "0 to 1.5 eV": 0.52}, "shares_at_the_fermi_level_percent": {"Co 3d": 49, "Sc 3d": 34, "P 3p": 11, "the rest": 6}, "states_at_the_fermi_level_per_eV_per_atom_of_its_element": {"Sc 3d": 0.31, "Co 3d": 0.45, "P 3p": 0.1}}, "structure": {"cell": {"a": 6.261, "b": 3.785, "c": 6.927}, "sites": [["Sc", "4c", 0.0107, 0.25, 0.1886], ["Co", "4c", 0.15, 0.25, 0.5618], ["P", "4c", 0.2817, 0.25, 0.8862]], "relaxed_in": "r²SCAN", "starting_structure": "a calculated one from the Materials Project"}, "ground_state": {"method": "r²SCAN", "program": "our DFT code", "energy_above_hull_meV_per_atom": 0, "magnetic_order": "ferromagnetic"}, "notes_on_the_results": {"notes": ["Within 1.5 eV of the Fermi level the density of states, per eV and atom and averaged over about 0.1 eV, is highest (1.39) at the lower end of that range. Within 1.5 eV of the Fermi level it is lowest (0.20) at −0.20 eV.", "The remaining notes are on the crystal's structure and ground state.", "Learned potentials relaxed some other structures of this formula and put them higher, and DFT didn't calculate them, so one may still be lower."]}, "run_times": {"this_property": ["Our DFT code, r²SCAN single point with density of states (12 atoms, 270 k-points, 1,870-point k-mesh for the density of states, spin-polarised): 31 s on 16 vCPUs (AMD EPYC)."]}}